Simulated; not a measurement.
{"fragment": "PF", "formula": "PF", "face": "CsCl-type RuSi(110)", "about": "Part of a network of reactions for the thermal atomic layer deposition of RuSi on itself. The slab was cut from the crystal at rev-vdW-DF2's lattice (a = 2.931 Å), and is 6.3 Å thick, with its lowest 50% of atoms held and Ru and Si outermost. In rev-vdW-DF2 it had the lowest surface energy of 8 endings of 5 low-index faces that aren't polar, each in its smallest cell, at chemical potentials midway between those of the film's equilibria with its two neighbouring solids. In rev-vdW-DF2's tests of this slab with Cl, CO and an adatom, a finer k-mesh than the energies' moved an energy of adsorption by up to 0.03 eV (1.5%), a wider cell (where the site was the same) by 0.02 eV (1.1%), and more held layers by 0.04 eV (2.2%), where the percentages are of those energies' mean size. The film is taken to be this form of the crystal, though it may grow in another, or be amorphous.", "method": "Plane-wave PAW DFT. rev-vdW-DF2 made the structures and vibrations, from starts that learned potentials proposed, and r²SCAN+rVV10, optB88-vdW and RPBE are single points on those structures. optB88-vdW is close kin to rev-vdW-DF2, so their agreement shows little, and RPBE has no dispersion, so it binds large fragments too weakly. A star marks what is adsorbed. Each fragment is alone in its cell on a clean face, where a film that grows is crowded and rough. Energies are electronic, with no zero-point energy unless they say so. The slab is Ru32Si32, with its lowest 32 atoms held, in a cell of 0.97 nm² by 22.5 Å, with a dipole correction. Its k-mesh is 2×2 shifted for structures and 3×3 for energies, which are extrapolated from a Gaussian smearing of 0.2 eV. Each energy had a search for lower electronic states. rev-vdW-DF2's also tested for a magnet, and the other methods have spin only where it found one. Free molecules and solids were relaxed in rev-vdW-DF2 too, in cells and meshes of their own, and each method has one cutoff for them and the slab. Atoms count as bonded within 1.22 times the sum of their covalent radii plus 0.1 Å, and hollows of different stacking aren't told apart. Wavenumbers are with the slab held still, so by the reduced mass the stretch of a bond to one of its atoms is too low, by up to about half where that atom is much the lighter.", "search": "The learned potential PET-MAD relaxed 40 starts, which were made by docking it at random sites. It then tried 16 changes to the lowest. Another learned potential relaxed 48 more starts. DFT relaxed 4 of the proposed structures.", "known_errors": ["Against 9 binding energies of H, O and small molecules on Ru, Rh and Ir, derived from measurements, the mean absolute error was 0.33 eV (29% of the mean size) in rev-vdW-DF2, 0.49 (43%) in r²SCAN+rVV10, 0.33 (29%) in optB88-vdW and 0.29 (25%) in RPBE. In rev-vdW-DF2, all of them were too strong. RPBE's error is mostly that of NH₃ and two alkanes, which it binds too weakly or not at all. In rev-vdW-DF2, 7 differences between them of over 0.2 eV (0.61 on average) were 25% off, and 100% had the right sign. So rev-vdW-DF2 missed our pass mark (0.2 eV and 25%, with differences under 50% off and 85% right in sign). Trends between faces are barely tested. No measured case had a halogen, a precursor or a large ligand, or was on Mo or a compound.", "A random 75 early fragments were searched again, about three times as hard and from another seed. In rev-vdW-DF2 that found a state over 0.1 eV lower (3% of a mean formation energy) in 6 of them, by at most 0.8 eV. The larger ones among them had had about 50 to 65 starts on PET-MAD, where later ones have 112."], "first_starts_that_became_something_else_on_PET-MAD": {"F* + P*": 8}, "formation_energy_eV": {"reaction": "HF(g) + PH3(g) → PF* + 2 H2(g)", "rev-vdW-DF2": -1.17, "r²SCAN+rVV10": -1.22, "optB88-vdW": -1.12, "RPBE": -0.49, "range": "0.73 eV, 73% of their mean size (0.10 eV without RPBE)", "signs": "agree"}, "in_rev-vdW-DF2": {"bonded": "P to 2 Ru and 1 Si", "bonds_to_the_slab_Å": {"P2–Si(s)": [2.24], "P2–Ru(s)": [2.28, 2.28]}, "own_bonds_Å": {"F1–P2": 1.61}, "bader_charge_e": -0.51, "bader_charges_e": {"F1": -0.78, "P2": 0.27}, "work_function_eV": {"clean": 5.14, "with_it": 5.28}, "d_band_centre_of_the_bonded_atoms_when_clean_eV": -1.33, "largest_move_of_a_slab_atom_Å": 0.34, "wavenumbers_cm-1": "93 98 268 292 292 782", "poses_and_their_eV_above_it_on_the_structures_mesh": [["P to 2 Ru and 1 Si", 0.0], ["P to 2 Ru and 1 Si", 0.11], ["P to 2 Ru and 2 Si", 0.54]], "structure_Å": "F1 0.00 0.00 3.05; P2 0.16 -0.11 1.45; Si(s) -1.25 0.89 0.03; Ru(s) -0.02 -1.78 -0.09; Ru(s) 1.67 0.62 -0.09"}, "run_times": ["a search for a fragment's poses with the learned potential PET-MAD (66 atoms): 119 s on 16 vCPUs (Intel Xeon).", "relaxations with a learned potential, and not DFT (66 atoms): 5 s on one shared H100.", "rev-vdW-DF2 relaxation of a slab, 5 runs (64 to 66 atoms): 22 to 114 s each on 16 vCPUs (AMD EPYC, Intel Xeon).", "rev-vdW-DF2 single point on a slab, with a search for lower electronic states, 3 runs (64 to 66 atoms): 13 to 153 s each on 16 vCPUs (AMD EPYC).", "r²SCAN+rVV10 single point on a slab, with a search for lower electronic states, 2 runs (64 to 66 atoms): 57 to 151 s each on 16 vCPUs (AMD EPYC, Intel Xeon).", "optB88-vdW single point on a slab, with a search for lower electronic states, 2 runs (64 to 66 atoms): 25 to 98 s each on 16 vCPUs (AMD EPYC, Intel Xeon).", "RPBE single point on a slab, with a search for lower electronic states, 2 runs (64 to 66 atoms): 15 to 35 s each on 16 vCPUs (AMD EPYC).", "rev-vdW-DF2 force constants of an adsorbate by finite differences in the DFT code (66 atoms): 145 s on 16 vCPUs (Intel Xeon)."]}